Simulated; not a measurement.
{"formula": "CsMgScF6", "space_group": "Imma", "property": "spin–orbit splittings at the band edges", "method": {"name": "r²SCAN with spin–orbit coupling", "program": "dft", "known_error": "In our tests on 11 semiconductors with no atom heavier than tellurium, r²SCAN's split-off energies were typically 5% under the measured ones (in Carrier and Wei, arXiv:cond-mat/0403409), while its gaps are usually too narrow, and its spin splittings have had only one test against measurement (Sakano et al., arXiv:1205.3005)."}, "notes": ["The bands, and so the gap, were made self-consistent with spin–orbit coupling, with no atom moved.", "The crystal has an inversion, which with time reversal keeps every level twofold, so no band's spins are split.", "Coordinates of k are in the reciprocal axes of the conventional cell.", "The remaining notes are on the crystal's structure and ground state.", "The gap of a halide in r²SCAN is typically 25 to 35% too narrow, by our tests."], "values": {"r²SCAN_gap_without_the_coupling_eV": 6.87, "r²SCAN_gap_with_the_coupling_eV": 6.87, "valence_top_at": "zone-boundary point k = (0, 0, 1)", "conduction_bottom_at": "zone-boundary point k = (0, 0, 1)", "valence_spin_splitting_meV": 0, "valence_spin_splitting_coefficient_α_eV_Å": 0, "conduction_spin_splitting_meV": 0, "conduction_spin_splitting_coefficient_α_eV_Å": 0}, "structure": {"cell": {"a": 7.356, "b": 7.588, "c": 10.542}, "sites": [["Cs", "4e", 0, 0.25, 0.5997], ["Mg", "4c", 0.25, 0.25, 0.25], ["Sc", "4a", 0, 0, 0], ["F", "4e", 0, 0.25, 0.3087], ["F", "4e", 0, 0.25, 0.9268], ["F", "16j", 0.1971, 0.0629, 0.1218]], "relaxed_in": "r²SCAN", "starting_structure": "a calculated one from the Alexandria database"}, "ground_state": {"method": "r²SCAN", "program": "dft", "energy_above_hull_meV_per_atom": 0, "magnetic_order": "none"}, "notes_on_the_results": {"notes": ["Without the coupling, neither edge is a threefold level that lies clear of the other bands, so no split-off energy is given."]}, "run_times": {"this_property": ["r²SCAN+SOC single point with band energies (18 atoms, 3×3×3 k-mesh, with a search for the band edges over many further k-points): 12 s on 16 vCPUs (Intel Xeon)."]}}